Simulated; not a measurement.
{"material": "amorphous Si₆₇Al₃₃ oxide", "nominal_atomic_percent": {"Al": 11.64, "O": 64.73, "Si": 23.63}, "how_its_cells_were_made": "The learned potential PET-MAD-S 1.6 cooled 6 melts of about 102 atoms (starting temperature 3900 to 4500 K) at 87 to 98 K/ps, with its pressure corrected to DFT's, to 45% of their starting temperature, and then to 300 K in a few ps. VASP, in r²SCAN+rVV10 without spin, then relaxed each glass's atoms and volume at 0 K. Springs kept the hot anions from pairing. So fast a quench leaves more disorder than a real glass has, and the composition may really crystallise or unmix.", "cell": "Number 6 of 6. One cell's values scatter about the glass's.", "atoms_in_the_cell": {"Al": 12, "O": 66, "Si": 24}, "structure": {"method": "A learned potential's quench, last relaxed in r²SCAN+rVV10 by our DFT code.", "cubic_cell_side_angstrom": 11.499, "positions_angstrom": {"Al": [[2.44, 1.34, 11.15], [2.96, 2.26, 2.85], [8.88, 7.96, 9.34], [10.83, 7.13, 7.26], [0.9, 0.15, 4.59], [7.32, 10.57, 8.62], [4.27, 7.36, 3.83], [5.45, 3.43, 11.06], [7.82, 3.02, 9.9], [10.19, 3.97, 7.61], [4.26, 10.64, 0.3], [8.82, 4.91, 5.65]], "O": [[3.1, 7.75, 5.06], [6.97, 10.06, 3.22], [3.75, 5.95, 3.03], [1.35, 5.02, 10.62], [1.86, 2.6, 9.92], [0.4, 7.65, 6.02], [8.92, 2.96, 11.18], [3.09, 4.76, 8.68], [5.16, 9.4, 11.03], [6.77, 4.5, 10.43], [3.98, 0.93, 6.11], [11.49, 10.34, 0.92], [8.46, 0.32, 9.15], [2.43, 0.91, 3.9], [2.3, 3.74, 3.37], [4.78, 8.69, 2.8], [8.54, 6.31, 9.77], [1.82, 1.51, 7.57], [1.29, 6.1, 4.09], [9.46, 9.52, 2.41], [5.15, 11.29, 1.79], [3.32, 3.44, 6.48], [6.55, 7.08, 11.27], [4.62, 10.76, 4.35], [4.68, 2.02, 3.21], [1.59, 5.6, 1.6], [11.02, 1.23, 8.95], [2.68, 10.23, 0.77], [9.05, 3.14, 2.27], [5.79, 2.45, 0.89], [7.48, 9.39, 0.7], [5.77, 11.26, 8.82], [11.36, 6.9, 0.04], [11.4, 10.82, 3.51], [4.15, 0.65, 10.72], [7.56, 9.96, 7.03], [7.21, 1.2, 2.56], [10.02, 8.77, 10.31], [9.71, 0.58, 1.88], [6.06, 6.71, 4.66], [10.86, 4.41, 0.79], [8.36, 5.29, 0.79], [0.01, 1.49, 5.27], [9.23, 8.05, 7.57], [2.58, 1.87, 1.22], [4.2, 1.96, 8.47], [9.47, 0.94, 6.81], [7.62, 7.62, 2.6], [1.15, 8.97, 10.5], [7.39, 9.01, 9.62], [1.38, 0.13, 10.57], [4.7, 5.68, 6.79], [9.01, 1.47, 4.28], [7.23, 4.95, 6.36], [8.58, 5.71, 4.15], [11.43, 7.15, 8.88], [9.7, 3.36, 5.94], [8.23, 8.13, 5.11], [3.84, 3.91, 10.96], [2.08, 5.81, 6.54], [6.22, 2.19, 9.88], [6.68, 7.44, 7.09], [8.97, 2.88, 8.51], [9.94, 5.58, 6.94], [0.24, 3.57, 8.15], [2.05, 10.68, 5.51]], "Si": [[7.59, 5.86, 10.98], [7.89, 8.46, 6.65], [11.41, 7.95, 10.29], [1.72, 6.94, 5.4], [8.77, 1.6, 2.69], [2.56, 4.17, 10.06], [3.31, 1.96, 7.11], [5.7, 1.48, 2.14], [1.28, 10.28, 11.45], [5.11, 1.05, 9.41], [6.14, 6.12, 6.29], [9.32, 3.95, 0.89], [10.56, 10.7, 2.18], [7.92, 9.18, 2.23], [6.57, 8.71, 11.06], [0.82, 2.16, 8.64], [0.52, 5.49, 0.44], [9.51, 1.23, 8.38], [7.66, 7.01, 4.07], [3.33, 11.49, 4.97], [2.26, 5.3, 3.04], [9.98, 1.77, 5.5], [5.36, 10.14, 3.08], [3.28, 4.94, 7.09]]}}, "density": {"method": "The volume that VASP's r²SCAN+rVV10 gave after the learned potential's quench.", "known_error": "It was 4% from the measured density (root mean square) in 45 oxide glasses and dense films.", "g_per_cm3": 2.24}, "thermal_conductivity": {"method": "Calculated by the harmonic theory of Allen and Feldman, in r²SCAN+rVV10 without spin, by our plane-wave PAW DFT code. That relaxed the cell's atoms again at its volume, to 0.003 eV/Å, and found its force constants by perturbation theory, at 500 eV and Γ. They were interpolated to 4×4×4 wavevectors, with the long-ranged forces of the Born charges. A mode's diffusivity sums its couplings to the others by the heat flux, and we gave that sum's delta function a Gaussian's standard deviation of 1.5 meV, which is four spacings of the lower half of the modes. The modes have Bose–Einstein statistics, and the structure is frozen at every temperature. Anharmonicity, the long free paths of sound waves, any electrons' heat and a film's interfaces are left out.", "known_error": "It usually reads low, and it failed its check on films. For about 55 bulk oxide glasses at room temperature, it gave a median 0.8 of the measured value, and 0.65 to 1.1 for eight in ten. About a quarter of those were measured as diffusivities, which we multiplied by our own heat capacities. For 19 oxide and nitride films the median was 0.8 too, but that range was 0.5 to 1.6, and it predicted the changes between one laboratory's films no better than assuming none. In–Zn and In–Ga–Zn oxides read 0.45 to 0.75, and no oxide of Hf or Zr could be checked. Other temperatures are nearly unchecked, and the cold values can be much lower still, as Si₃N₄'s was at 100 K.", "at_300_k_w_per_m_k": 0.852, "along_x_y_and_z_at_300_k_w_per_m_k": [1.02, 0.776, 0.761], "by_temperature_w_per_m_k": {"100 K": 0.423, "150 K": 0.587, "200 K": 0.703, "250 K": 0.788, "300 K": 0.852, "400 K": 0.941, "500 K": 0.996, "600 K": 1.03}}, "dielectric_response": {"method": "Perturbation theory in r²SCAN+rVV10 by our DFT code, on a shifted 2×2×2 mesh, with the ions' part from the harmonic modes at Γ. One soft mode can dominate that part in a cell.", "known_error": "These weren't themselves checked against measurements. In 356 oxide cells both constants were a median 2% above those of a method in VASP, whose static constant erred by about 25% against measured oxides. That one was 1.6 to 1.8 times too high for five of nine films with much La or Zr, and only 0.4 to 0.6 of the four highest measured constants, those of Nb₂O₅, SrTa₂O₆, LaLuO₃ and a bismuth borate.", "electronic_dielectric_constant": 2.19, "static_dielectric_constant": 4.24, "mean_born_charges_e": {"Al": 2.6, "O": -1.62, "Si": 3.15}}, "run_times": ["r²SCAN+rVV10 relaxation, perturbation theory with a field and Allen–Feldman sums in our DFT code (102 atoms): 536 s on 16 vCPUs (AMD EPYC)."]}